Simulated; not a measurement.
{"fragment": "CH2CHI", "formula": "C2H3I", "face": "Cu(111)", "about": "Part of a network of reactions for the thermal atomic layer deposition of Cu on itself. The slab was cut from the crystal at rev-vdW-DF2's lattice (a = 3.608 Å), and is 6.2 Å thick, with its lowest 50% of atoms held. In rev-vdW-DF2's tests of this slab with Cl, CO and an adatom, a finer k-mesh than the energies' moved an energy of adsorption by up to 0.02 eV (1.4%), a wider cell (where the site was the same) by 0.03 eV (2.2%), and more held layers by 0.04 eV (3.0%), where the percentages are of those energies' mean size.", "method": "Plane-wave PAW DFT. rev-vdW-DF2 made the structures and vibrations, from starts that learned potentials proposed, and r²SCAN+rVV10, optB88-vdW and RPBE are single points on those structures. optB88-vdW is close kin to rev-vdW-DF2, so their agreement shows little, and RPBE has no dispersion, so it binds large fragments too weakly. A star marks what is adsorbed. Each fragment is alone in its cell on a clean face, where a film that grows is crowded and rough. Energies are electronic, with no zero-point energy unless they say so. The slab is Cu64, with its lowest 32 atoms held, in a cell of 0.90 nm² by 22.5 Å, with a dipole correction. Its k-mesh is 2×2 shifted for structures and 4×4 shifted for energies, which are extrapolated from a Gaussian smearing of 0.2 eV. Each energy had a search for lower electronic states. rev-vdW-DF2's also tested for a magnet, and the other methods have spin only where it found one. Free molecules and solids were relaxed in rev-vdW-DF2 too, in cells and meshes of their own, and each method has one cutoff for them and the slab. Atoms count as bonded within 1.22 times the sum of their covalent radii plus 0.1 Å, and hollows of different stacking aren't told apart. Wavenumbers are with the slab held still, so by the reduced mass the stretch of a bond to one of its atoms is too low, by up to about half where that atom is much the lighter.", "search": "The learned potential PET-MAD relaxed 112 starts, which were made by docking it at random sites. It then tried 64 changes to the lowest. Another learned potential relaxed 144 more starts. DFT relaxed 5 of the proposed structures.", "known_errors": ["Against 9 binding energies of H, O and small molecules on Ru, Rh and Ir, derived from measurements, the mean absolute error was 0.33 eV (29% of the mean size) in rev-vdW-DF2, 0.49 (43%) in r²SCAN+rVV10, 0.33 (29%) in optB88-vdW and 0.29 (25%) in RPBE. In rev-vdW-DF2, all of them were too strong. RPBE's error is mostly that of NH₃ and two alkanes, which it binds too weakly or not at all. In rev-vdW-DF2, 7 differences between them of over 0.2 eV (0.61 on average) were 25% off, and 100% had the right sign. So rev-vdW-DF2 missed our pass mark (0.2 eV and 25%, with differences under 50% off and 85% right in sign). Trends between faces are barely tested. No measured case had a halogen, a precursor or a large ligand, or was on Mo or a compound.", "A random 75 early fragments were searched again, about three times as hard and from another seed. In rev-vdW-DF2 that found a state over 0.1 eV lower (3% of a mean formation energy) in 6 of them, by at most 0.8 eV. The larger ones among them had had about 50 to 65 starts on PET-MAD, where later ones have 112."], "first_starts_that_became_something_else_on_PET-MAD": {"CH2CH* + I*": 78}, "adsorption_energy_eV": {"reaction": "CH2CHI(g) → CH2CHI*", "rev-vdW-DF2": -0.58, "r²SCAN+rVV10": -0.79, "optB88-vdW": -0.64, "RPBE": 0.26, "range": "1.05 eV, 185% of their mean size (0.21 eV without RPBE)", "signs": "differ, but only by RPBE's"}, "formation_energy_eV": {"reaction": "2 CH4(g) + HI(g) → CH2CHI* + 3 H2(g)", "rev-vdW-DF2": 2.29, "r²SCAN+rVV10": 2.41, "optB88-vdW": 2.17, "RPBE": 3.3, "range": "1.13 eV, 44% of their mean size (0.24 eV without RPBE)", "signs": "agree"}, "desorption": {"about": "Whole, by detailed balance with an ideal gas, assuming that every collision sticks with no barrier, on 15 sites a nm². It may react sooner. The adsorbate's atoms vibrate harmonically on a rigid slab, with imaginary modes and those under 50 cm⁻¹ raised to that, which understates the entropy of what is loosely bound.", "°C": [200, 300, 400], "rev-vdW-DF2_zero_point_change_on_adsorbing_eV": 0.01, "free_energy_of_adsorption_at_10_Pa_eV": {"rev-vdW-DF2": [0.63, 0.87, 1.1], "r²SCAN+rVV10": [0.41, 0.65, 0.89], "optB88-vdW": [0.57, 0.8, 1.04]}, "log10_rate_constant_per_s": {"rev-vdW-DF2": [10.5, 11.4, 12.0], "r²SCAN+rVV10": [8.2, 9.5, 10.4], "optB88-vdW": [9.8, 10.8, 11.5], "range": [2.3, 1.9, 1.6]}, "unbound_at_this_structure_or_too_weakly_bound_for_a_rate_in": ["RPBE"]}, "in_rev-vdW-DF2": {"bonded": "I to 1 Cu", "bonds_to_the_slab_Å": {"I6–Cu(s)": [2.75]}, "own_bonds_Å": {"C1–H2": 1.09, "C1–H3": 1.09, "C1–C4": 1.33, "C4–H5": 1.09, "C4–I6": 2.12}, "bader_charge_e": 0.1, "bader_charges_e": {"C1": -0.01, "H2": 0.06, "H3": 0.06, "C4": -0.26, "H5": 0.09, "I6": 0.16}, "work_function_eV": {"clean": 5.02, "with_it": 4.24}, "d_band_centre_of_the_bonded_atoms_when_clean_eV": -2.44, "largest_move_of_a_slab_atom_Å": 0.05, "wavenumbers_cm-1": "13 27 46 57 69 135 295 501 532 882 913 958 1197 1354 1558 3037 3099 3128", "poses_and_their_eV_above_it_on_the_structures_mesh": [["C to 1 Cu (×2); I to 1 Cu", 0.0], ["I to 1 Cu", 0.0]], "structure_Å": "C1 0.00 0.00 3.02; H2 -0.16 -1.08 3.08; H3 -0.88 0.64 2.99; C4 1.24 0.47 2.98; H5 2.15 -0.13 2.99; I6 1.66 2.54 2.78; Cu(s) 1.91 2.49 0.05"}, "run_times": ["a search for a fragment's poses with the learned potential PET-MAD (70 atoms): 635 s on 16 vCPUs (Intel Xeon).", "relaxations with a learned potential, and not DFT (70 atoms): 33 s on one shared H100.", "rev-vdW-DF2 relaxation of a slab, 6 runs (64 to 70 atoms): 33 to 411 s each on 16 vCPUs (AMD EPYC, Intel Xeon).", "rev-vdW-DF2 single point on a slab, with a search for lower electronic states, 4 runs (64 to 70 atoms): 61 to 592 s each on 16 vCPUs (AMD EPYC, Intel Xeon).", "r²SCAN+rVV10 single point on a slab, with a search for lower electronic states, 2 runs (64 to 70 atoms): 156 to 747 s each on 16 vCPUs (AMD EPYC, Intel Xeon).", "optB88-vdW single point on a slab, with a search for lower electronic states, 2 runs (64 to 70 atoms): 51 to 89 s each on 16 vCPUs (AMD EPYC).", "RPBE single point on a slab, with a search for lower electronic states, 2 runs (64 to 70 atoms): 42 to 212 s each on 16 vCPUs (AMD EPYC, Intel Xeon).", "rev-vdW-DF2 force constants of an adsorbate by finite differences in the DFT code (70 atoms): 598 s on 16 vCPUs (AMD EPYC)."]}